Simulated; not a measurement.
{"formula": "K2Yb2BiAs", "space_group": "P4mm", "property": "electric field gradients and quadrupole couplings", "method": {"name": "r²SCAN+rVV10", "program": "dft", "known_error": "In our tests on 74 crystals, 83 quadrupole couplings of various elements lay typically 10% from the measured ones, and within 25% four times in five, though small ones can be far off."}, "notes": ["The gradients are for atoms at rest. Vzz is the tensor's principal value of largest size. A coupling is the size of eQVzz/h, for the isotope's tabulated quadrupole moment Q (Stone, IAEA, INDC(NDS)-0833, 2021, and for Bi arXiv:2503.19488). A site's number counts its element's sites in the structure's order. The gradients are calculated with harder PAW data than usual, which can change the gradients at elements other than Bi by about a tenth.", "Spin–orbit coupling is left out, which can move the gradients at and beside Yb and Bi. In our tests it moved some heavy elements' by next to nothing, and Bi's in Bi₂Se₃ by over half.", "The remaining notes are on the crystal's structure and ground state.", "r²SCAN binds trivalent Yb too weakly, by about 0.6 eV for each Yb atom beyond its usual error, and divalent YbCl₂ by 0.4, in our tests against measurement.", "r²SCAN puts ytterbium's filled 4f states too high, so the real gap may be much wider than r²SCAN's.", "With spin–orbit coupling a gap in r²SCAN+rVV10 is usually too narrow, so it needn't be nearer the real one than the gap without."], "values": {"sites": {"K1": {"Vzz_1e21_V_per_m2": -0.69, "asymmetry": 0.0, "isotope": "39K", "quadrupole_coupling_size_MHz": 1.01, "highest_NQR_line_MHz": 0.503}, "K2": {"Vzz_1e21_V_per_m2": -0.179, "asymmetry": 0.0, "isotope": "39K", "quadrupole_coupling_size_MHz": 0.261, "highest_NQR_line_MHz": 0.131}, "Yb": {"Vzz_1e21_V_per_m2": null}, "Bi": {"Vzz_1e21_V_per_m2": 17.4, "asymmetry": 0.0, "Vzz_axis": "along c (towards a neighbouring K)", "isotope": "209Bi", "quadrupole_coupling_size_MHz": 177, "highest_NQR_line_MHz": 29.6}, "As": {"Vzz_1e21_V_per_m2": 2.88, "asymmetry": 0.0, "isotope": "75As", "quadrupole_coupling_size_MHz": 21.7, "highest_NQR_line_MHz": 10.8}}}, "structure": {"cell": {"a": 5.116, "c": 8.145}, "sites": [["K", "1a", 0, 0, 0], ["K", "1b", 0.5, 0.5, 0.2581], ["Yb", "2c", 0.5, 0, 0.6512], ["Bi", "1a", 0, 0, 0.4226], ["As", "1b", 0.5, 0.5, 0.8266]], "relaxed_in": "r²SCAN+rVV10", "starting_structure": "a calculated one from the Open Quantum Materials Database"}, "ground_state": {"method": "r²SCAN+rVV10", "program": "dft", "energy_above_hull_meV_per_atom": 93, "magnetic_order": "none"}, "notes_on_the_results": {"notes": ["In 10²¹ V/m², Vzz comes out as −11.3 (asymmetry 0.34) at Yb. That isn't given as a value, since the f shell may be partly filled, and this calculation can't be relied on for which of its orbitals are filled.", "By Löwdin's projections, Bi's p orbital along the axis of Vzz holds 1.34 electrons, and the two across it 1.40 each on average. These counts move charge from anions to cations, so they compare only between sites with like neighbours, and to about 0.03 electron. In our tests an imbalance of under 0.2 electron followed the gradient poorly.", "The remaining notes are on the crystal's structure and ground state.", "Spin–orbit coupling takes the ground state's density of states at the Fermi level from 0.00 to 10.14 per eV per atom."]}, "run_times": {"this_property": ["r²SCAN+rVV10 single point with electric field gradients (6 atoms, 192 k-points, 800 eV cutoff): 2.2 min on 4 vCPUs (Intel Xeon).", "r²SCAN+rVV10 single point (6 atoms, 192 k-points): 67 s on 4 vCPUs (Intel Xeon).", "Together these used 13 vCPU-minutes."]}}